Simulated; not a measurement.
{"formula": "Ca3Pd2Ga2", "space_group": "Pbcm", "property": "electric field gradients and quadrupole couplings", "method": {"name": "r²SCAN", "program": "our DFT code", "known_error": "In our tests on 74 crystals, 83 quadrupole couplings of various elements lay typically 10% from the measured ones, and within 25% four times in five, though small ones can be far off."}, "notes": ["The gradients are for atoms at rest. Vzz is the tensor's principal value of largest size. A coupling is the size of eQVzz/h, for the isotope's tabulated quadrupole moment Q (Stone, IAEA, INDC(NDS)-0833, 2021). A site's number counts its element's sites in the structure's order.", "The gradient at Pd is what is left of large parts that cancel. In our repeats of gradients over 0.3 × 10²¹ V/m² that passed our other checks, our DFT code's and VASP's sizes differed by over a quarter at 3 of 36 sites of Pd and 12 of 55 of Pt."], "caution": "Some of these results are doubtful; see the notes after them.", "structure": {"cell": {"a": 5.777, "b": 7.904, "c": 13.84}, "sites": [["Ca", "4d", 0.1365, 0.2436, 0.25], ["Ca", "8e", 0.3591, 0.6064, 0.5992], ["Pd", "8e", 0.1323, 0.5321, 0.0916], ["Ga", "4c", 0.1276, 0.25, 0], ["Ga", "4d", 0.3506, 0.5937, 0.25]], "relaxed_in": "r²SCAN", "starting_structure": "a calculated one from the Materials Project"}, "values": {"sites": {"Ca1": {"Vzz_1e21_V_per_m2": 1.86, "asymmetry": 0.89, "isotope": "43Ca", "quadrupole_coupling_size_MHz": 1.84, "highest_NQR_line_MHz": 0.36}, "Ca2": {"Vzz_1e21_V_per_m2": -2.58, "asymmetry": 0.94, "isotope": "43Ca", "quadrupole_coupling_size_MHz": 2.55, "highest_NQR_line_MHz": 0.494}, "Pd": {"Vzz_1e21_V_per_m2": 10.9, "asymmetry": 0.84, "isotope": "105Pd", "quadrupole_coupling_size_MHz": 174, "highest_NQR_line_MHz": 47.4}, "Ga1": {"Vzz_1e21_V_per_m2": -4.21, "asymmetry": 0.04, "Vzz_axis": "at 18° to its shortest bond (to Pd)", "isotope": "69Ga", "quadrupole_coupling_size_MHz": 17.4, "highest_NQR_line_MHz": 8.7}, "Ga2": {"Vzz_1e21_V_per_m2": 8.09, "asymmetry": 0.37, "Vzz_axis": "at 86° to its shortest bond (to Pd)", "isotope": "69Ga", "quadrupole_coupling_size_MHz": 33.4, "highest_NQR_line_MHz": 17.1}}}, "ground_state": {"method": "r²SCAN", "program": "our DFT code", "energy_above_hull_meV_per_atom": 0, "magnetic_order": "none"}, "notes_on_the_results": {"notes": ["By Löwdin's projections, Ga1's p orbital along the axis of Vzz holds 0.84 electrons, and the two across it 0.86 each on average; Ga2's p orbital along the axis of Vzz holds 0.81 electrons, and the two across it 0.96 each on average. These counts move charge from anions to cations, so they compare only between sites with like neighbours, and to about 0.03 electron. In our tests an imbalance of under 0.2 electron followed the gradient poorly.", "At Ca1, Ca2 and Pd, a coarser mesh of k-points may change the gradient by up to a quarter, or by 0.04 × 10²¹ V/m² where it is small.", "Where the asymmetry is near 1, Vzz's sign and axis say little."]}, "run_times": {"this_property": ["Our DFT code, r²SCAN single point with electric field gradients, 2 runs (28 atoms): 22 s (80 k-points) and 31 s (168 k-points) on 16 vCPUs (AMD EPYC).", "Our DFT code, r²SCAN single point (28 atoms, 140 k-points): 59 s on 16 vCPUs (AMD EPYC).", "Together these used 30 vCPU-minutes."]}}